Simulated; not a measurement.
{"formula": "ScRuSn", "space_group": "I4/mmm", "property": "surface energy and work function", "of": {"face": "(1 0 5)", "terminations": ["Sc, with Sn at 1.12 Å, Ru at 1.45 Å and Sc at 2.24 Å beneath it as cut", "Sn, with Sc at 1.12 Å, Ru at 1.44 Å and Sn at 2.24 Å beneath it as cut"]}, "method": {"name": "r²SCAN on a slab", "program": "dft", "known_error": "In our r²SCAN tests, work functions were 0.2 eV too low on average and up to 0.7 (37 faces of 16 crystals), and five elements' mean surface energies within 21% of measurement; compounds' are untested."}, "notes": ["The surface stress is rough: in our test on one face of a metal, it went from 0.8 to 1.9 N/m with the mesh and the thickness.", "The cut isn't flat, but goes round some atoms.", "The cut breaks 16.5 Sc–Sn (3.06 to 3.16 Å), 3.7 Ru–Ru (3.06 Å), 3.7 Ru–Sn (2.74 Å) and 3.7 Sc–Ru (2.74 Å) bonds per nm², for the two new faces together.", "The slab's two sides differ, so its energy and stress are their means, and any pair of numbers is in the order of the terminations.", "The slab is bare and stoichiometric. A learned potential (PET-OMat) chose its cut and starting positions, from which r²SCAN relaxed it, with its middle held. A reconstruction may have been missed, and no other thickness was tried.", "The values leave out spin–orbit coupling."], "caution": "Some of these results are doubtful; see the notes after them.", "values": {"mean_surface_energy_J_per_m2": 1.38, "work_function_eV": [3.4, 4.03], "mean_tensile_surface_stress_averaged_over_directions_N_per_m": 0.7, "outer_atoms_move_out_from_slab_middle_A": [{"Sc": -0.2}, {"Sn": -0.13}]}, "structure": {"cell": {"a": 4.322, "c": 13.078}, "sites": [["Sc", "4e", 0, 0, 0.1294], ["Ru", "4c", 0, 0.5, 0], ["Sn", "4e", 0, 0, 0.371]], "relaxed_in": "r²SCAN", "starting_structure": "a calculated one from the Open Quantum Materials Database", "slab": {"atoms": 30, "thickness_A": 11.2, "surface_cell": {"a": 4.32, "b": 12.81, "gamma": 99.7}}}, "ground_state": {"method": "r²SCAN", "program": "dft", "energy_above_hull_meV_per_atom": 0, "magnetic_order": "none"}, "notes_on_the_results": {"notes": ["The final run, on a finer mesh than the relaxation's, leaves forces of up to 0.09 eV/Å, so the moves are rough."]}, "run_times": {"this_property": ["The learned potential PET-OMat, first guess at the structure, which DFT may not use (6 atoms): 9 s on 4 vCPUs (AMD EPYC).", "The learned potential PET-OMat, screening and relaxations of candidate slabs, 3 runs (at most 112 atoms): from 51 s to 1.8 min (both of those: 1 face) on 16 vCPUs, summing to 4.1 min.", "r²SCAN relaxation in a fixed cell, 4 runs (cell with vacuum): from 9 s (12 atoms, 81 k-points, 5 steps) to 2.0 min (60 atoms, 20 k-points, 7 steps) on 16 vCPUs (AMD EPYC), summing to 5.0 min.", "r²SCAN single point, 3 runs: from 23 s (12 atoms, 169 k-points, cell with vacuum) to 75 s (6 atoms, 1,716 k-points) on 4 vCPUs (AMD EPYC), summing to 2.4 min.", "r²SCAN single point, 5 runs: from 41 s (6 atoms, 1,885 k-points) to 1.9 min (60 atoms, 42 k-points, cell with vacuum) on 16 vCPUs (AMD EPYC), summing to 6.7 min.", "Together these used 4.4 vCPU-hours.", "These runs were for 4 cuts of its faces together."]}}